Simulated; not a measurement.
{"series": "CH3C(CH)(CH3)NH2* → CH3C(C)(CH3)NH2* + H*, on the clean faces of conductors", "what_changes": "the face", "about": "These values are gathered from the members' own records, and the series may have further members that aren't given here. A pair of members is compared in the methods that have both. The methods disagree on it if two put it in opposite orders, each by more than any stated margin, and it's otherwise too close to tell if one is within that margin. Signs are counted likewise. A percentage is null where the mean size is within the margin. Agreement between methods doesn't show that they're right.", "quantities": [{"quantity": "the reaction's energy, in eV", "methods_and_checks": ["Plane-wave PAW DFT. rev-vdW-DF2 made the structures and vibrations, from starts that learned potentials proposed, and r²SCAN+rVV10, optB88-vdW and RPBE are single points on those structures. optB88-vdW is close kin to rev-vdW-DF2, so their agreement shows little, and RPBE has no dispersion, so it binds large fragments too weakly. A star marks what is adsorbed. Each fragment is alone in its cell on a clean face, where a film that grows is crowded and rough. Energies are electronic, with no zero-point energy unless they say so. Against 9 binding energies of H, O and small molecules on Ru, Rh and Ir, derived from measurements, the mean absolute error was 0.33 eV (29% of the mean size) in rev-vdW-DF2, 0.49 (43%) in r²SCAN+rVV10, 0.33 (29%) in optB88-vdW and 0.29 (25%) in RPBE. In rev-vdW-DF2, all of them were too strong. RPBE's error is mostly that of NH₃ and two alkanes, which it binds too weakly or not at all. In rev-vdW-DF2, 7 differences between them of over 0.2 eV (0.61 on average) were 25% off, and 100% had the right sign. So rev-vdW-DF2 missed our pass mark (0.2 eV and 25%, with differences under 50% off and 85% right in sign). Trends between faces are barely tested. No measured case had a halogen, a precursor or a large ligand, or was on Mo or a compound."], "members": [{"member": "Co(0001)", "rev-vdW-DF2": -0.26, "r²SCAN+rVV10": -0.13, "optB88-vdW": -0.23, "RPBE": -0.2}, {"member": "Ir(111)", "rev-vdW-DF2": -0.16, "r²SCAN+rVV10": -0.24, "optB88-vdW": -0.09, "RPBE": -0.1}, {"member": "Mo(110)", "rev-vdW-DF2": -0.54, "r²SCAN+rVV10": -0.64, "optB88-vdW": -0.51, "RPBE": -0.54}, {"member": "Ni(111)", "rev-vdW-DF2": -0.27, "r²SCAN+rVV10": -0.18, "optB88-vdW": -0.25, "RPBE": -0.22}, {"member": "Rh(111)", "rev-vdW-DF2": -0.3, "r²SCAN+rVV10": -0.38, "optB88-vdW": -0.2, "RPBE": -0.22}, {"member": "Ru(0001)", "rev-vdW-DF2": -0.56, "r²SCAN+rVV10": -0.64, "optB88-vdW": -0.51, "RPBE": -0.52}, {"member": "W(110)", "rev-vdW-DF2": -0.72, "r²SCAN+rVV10": -0.89, "optB88-vdW": -0.69, "RPBE": -0.77}], "agreement": {"margin": 0.05, "all methods but RPBE": {"on_each_member's_sign": {"agree": 7, "disagree": 0}, "on_each_pair's_order": {"agree": 15, "disagree": 2, "too_close_to_tell": 4}}, "all methods": {"on_each_member's_sign": {"agree": 7, "disagree": 0}, "on_each_pair's_order": {"agree": 15, "disagree": 2, "too_close_to_tell": 4}}, "r²SCAN+rVV10 against rev-vdW-DF2": {"on_each_member's_sign": {"agree": 7, "disagree": 0}, "on_each_pair's_order": {"agree": 15, "disagree": 2, "too_close_to_tell": 4}, "mean_difference": -0.0414, "mean_absolute_difference_as_percent_of_the_mean_size": 26.0, "mean_absolute_difference_in_changes_between_members_as_percent_of_their_mean_size": 50.2}, "optB88-vdW against rev-vdW-DF2": {"on_each_member's_sign": {"agree": 7, "disagree": 0}, "on_each_pair's_order": {"agree": 17, "disagree": 0, "too_close_to_tell": 4}, "mean_difference": 0.0471, "mean_absolute_difference_as_percent_of_the_mean_size": 11.7, "mean_absolute_difference_in_changes_between_members_as_percent_of_their_mean_size": 13.3}, "RPBE against rev-vdW-DF2": {"on_each_member's_sign": {"agree": 7, "disagree": 0}, "on_each_pair's_order": {"agree": 17, "disagree": 0, "too_close_to_tell": 4}, "mean_difference": 0.0343, "mean_absolute_difference_as_percent_of_the_mean_size": 12.1, "mean_absolute_difference_in_changes_between_members_as_percent_of_their_mean_size": 20.8}}}, {"quantity": "the barrier, as the rise from the reactants to the highest of them, the top and the products, in eV", "methods_and_checks": ["Plane-wave PAW DFT. rev-vdW-DF2 made the structures and vibrations, from starts that learned potentials proposed, and r²SCAN+rVV10, optB88-vdW and RPBE are single points on those structures. optB88-vdW is close kin to rev-vdW-DF2, so their agreement shows little, and RPBE has no dispersion, so it binds large fragments too weakly. A star marks what is adsorbed. Each fragment is alone in its cell on a clean face, where a film that grows is crowded and rough. Energies are electronic, with no zero-point energy unless they say so. Against 15 barriers of small molecules on Ru, Rh, Ir and NiAl, derived from measurements (three are those of functionals that match molecular beams, one of them RPBE), the mean absolute error was 0.41 eV (46% of the mean size) in rev-vdW-DF2, 0.50 (55%) in r²SCAN+rVV10, 0.35 (39%) in optB88-vdW and 0.16 (18%) in RPBE. On average rev-vdW-DF2 put the 7 from the gas 0.56 eV (77%) too low, the 5 splittings on the surface 0.29 eV (31%) too low and the 3 recombinations 0.28 eV (22%) too high. In rev-vdW-DF2, 29 differences between them of over 0.2 eV (0.87 on average) were 58% off, and 86% had the right sign. So rev-vdW-DF2 missed our pass mark (0.2 eV and 25%, with differences under 50% off and 85% right in sign). RPBE met it. Trends between faces are barely tested. No measured case had a halogen, a precursor or a large ligand, or was on Mo or a silicide."], "members": [{"member": "Co(0001)", "rev-vdW-DF2": 0.28, "r²SCAN+rVV10": 0.49, "optB88-vdW": 0.31, "RPBE": 0.38}, {"member": "Ir(111)", "rev-vdW-DF2": 0.48, "r²SCAN+rVV10": 0.44, "optB88-vdW": 0.55, "RPBE": 0.55}, {"member": "Mo(110)", "rev-vdW-DF2": 0.41, "r²SCAN+rVV10": 0.38, "optB88-vdW": 0.46, "RPBE": 0.4}, {"member": "Ni(111)", "rev-vdW-DF2": 0.38, "r²SCAN+rVV10": 0.47, "optB88-vdW": 0.4, "RPBE": 0.43}, {"member": "Rh(111)", "rev-vdW-DF2": 0.32, "r²SCAN+rVV10": 0.29, "optB88-vdW": 0.39, "RPBE": 0.41}, {"member": "Ru(0001)", "rev-vdW-DF2": 0.24, "r²SCAN+rVV10": 0.22, "optB88-vdW": 0.27, "RPBE": 0.29}, {"member": "W(110)", "rev-vdW-DF2": 0.24, "r²SCAN+rVV10": 0.24, "optB88-vdW": 0.25, "RPBE": 0.25}], "agreement": {"margin": 0.05, "all methods but RPBE": {"on_each_member's_sign": {"agree": 7, "disagree": 0}, "on_each_pair's_order": {"agree": 10, "disagree": 3, "too_close_to_tell": 8}}, "all methods": {"on_each_member's_sign": {"agree": 7, "disagree": 0}, "on_each_pair's_order": {"agree": 9, "disagree": 3, "too_close_to_tell": 9}}, "r²SCAN+rVV10 against rev-vdW-DF2": {"on_each_member's_sign": {"agree": 7, "disagree": 0}, "on_each_pair's_order": {"agree": 11, "disagree": 1, "too_close_to_tell": 9}, "mean_difference": 0.0257, "mean_absolute_difference_as_percent_of_the_mean_size": 17.9, "mean_absolute_difference_in_changes_between_members_as_percent_of_their_mean_size": 87.9}, "optB88-vdW against rev-vdW-DF2": {"on_each_member's_sign": {"agree": 7, "disagree": 0}, "on_each_pair's_order": {"agree": 15, "disagree": 0, "too_close_to_tell": 6}, "mean_difference": 0.04, "mean_absolute_difference_as_percent_of_the_mean_size": 11.9, "mean_absolute_difference_in_changes_between_members_as_percent_of_their_mean_size": 25.9}, "RPBE against rev-vdW-DF2": {"on_each_member's_sign": {"agree": 7, "disagree": 0}, "on_each_pair's_order": {"agree": 12, "disagree": 0, "too_close_to_tell": 9}, "mean_difference": 0.0514, "mean_absolute_difference_as_percent_of_the_mean_size": 16.2, "mean_absolute_difference_in_changes_between_members_as_percent_of_their_mean_size": 44.0}}}]}